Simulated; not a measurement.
{"formula": "Mg4TiN4", "space_group": "P-1", "property": "point defect", "of": {"defect": "interstitial H"}, "method": {"name": "r²SCAN supercell at one k-point, searched from several starting structures in PBEsol, corrected for its size, and set against HSE06's band edges", "program": "VASP 6.6.1, with our DFT code for the band edges and the permittivity, and pydefect 0.10.1 for the correction", "known_error": "Hydrogen's levels were 0.07 eV from measured ones on average in eight semiconductors; formation energies were 0.5 eV off for Schottky and Frenkel pairs, nearly all in halides, and a like calculation of neutral oxygen vacancies was 0.8 eV off."}, "notes": ["Charges from +1 to −1 were calculated, in a supercell of 72 atoms whose images lie 10.2 Å apart. There, at one mean-value k-point, away from Γ, VASP relaxed eleven defect structures with PBEsol, and then, with r²SCAN, the best at each charge that the defect held. A relaxation stops, often at its first step in the second functional, once it is predicted to gain under 4 meV more in the first or 8 meV in the second, and that gain is counted. One that runs out of steps may have up to 50 meV left. The size correction (after Kumagai and Oba) uses a static permittivity of 11.7 to 13.0 by axis.", "Aligned by the mean electrostatic potential, HSE06's valence-band top lies 0.58 eV below r²SCAN's, and its conduction-band bottom 0.01 eV below r²SCAN's, whose gap is 2.22 eV with the supercell's settings. Unless it is said below, a deep level stays put while those edges move, so its depth changes by that edge's shift.", "Only its likeliest places were calculated, so a lower one may have been missed. Only the nearest neighbours are listed, so longer bonds may be left out. HSE06 often makes so wide a gap too narrow, by a few tenths of an eV or, in the widest, by over 2 eV, so levels may lie further from one edge or both than is given, and one just inside the true gap may be missed. The edges' error also passes into the formation energies of charged states, and of those with a shallow or localised carrier.", "The remaining notes are on the crystal's structure and ground state.", "The gap in r²SCAN is typically 20 to 30% too narrow, by our tests."], "values": {"host_band_gap_eV": 2.78, "stable_charges": [1, -1], "transition_levels": [{"charges": "+1/-1", "above_valence_band_eV": 2.05, "below_conduction_band_eV": 0.74}], "formation_energy_with_fermi_level_at_valence_band_top_eV": {"+1": -1.12, "-1": 2.97}, "formation_energy_with_fermi_level_in_mid_gap_eV": 0.27, "growth_for_these_energies": {"favours_the_defect": "most", "chemical_potentials_from_elements_at_0_K_eV": {"H": -0.71}, "in_equilibrium_with": ["H₂ gas at 1000 K and 1 bar"]}}, "structure": {"cell": {"a": 5.424, "b": 5.443, "c": 8.218, "alpha": 70.68, "beta": 83.59, "gamma": 68.87}, "sites": [["Mg", "2i", 0.2267, 0.3235, 0.2957], ["Mg", "2i", 0.2366, 0.5549, 0.9259], ["Mg", "2i", 0.242, 0.9793, 0.0867], ["Mg", "2i", 0.2548, 0.7401, 0.5028], ["Ti", "2i", 0.2222, 0.1072, 0.7301], ["N", "2i", 0.0063, 0.9148, 0.696], ["N", "2i", 0.01, 0.309, 0.8792], ["N", "2i", 0.3404, 0.3196, 0.5267], ["N", "2i", 0.4929, 0.8088, 0.8915]], "relaxed_in": "r²SCAN", "starting_structure": "a calculated one from the Materials Project"}, "ground_state": {"method": "r²SCAN", "program": "our DFT code", "energy_above_hull_meV_per_atom": 34, "magnetic_order": "none"}, "notes_on_the_results": {"notes": ["The level (+1/−1) takes more than one electron at once (negative U), and there the charge 0 lies 0.69 eV higher by a hydrogen-like estimate.", "At a charge of +1, it has 1 N at 1.06 Å. At a charge of −1, it has 3 Mg at 1.90 to 2.26 Å.", "H₂ is taken as no richer than at 1000 K and 1 bar, and all else is at 0 K. With the Fermi level less than 1.12 eV above the valence-band top its energy is below zero, so it would form until it had pushed the Fermi level back."]}, "run_times": {"this_property": ["Our DFT code, r²SCAN single point (18 atoms, 60 k-points): 14 s on 4 vCPUs (Intel Xeon 6975P-C).", "Our DFT code, HSE06 single point with band energies (18 atoms, 60 k-points, bands at 1 k-point): 93 s on 16 vCPUs (Intel Xeon).", "Our DFT code, r²SCAN single point with band energies (18 atoms, 120 k-points, bands at 4 k-points): 26 s on 4 vCPUs (Intel Xeon Platinum 8488C).", "Our DFT code, r²SCAN DFPT Γ-point phonons, permittivity and Born charges with their ground state (18 atoms, 75 k-points, further k-points of its own for the field's response): 61 s on 16 vCPUs (AMD EPYC).", "pydefect, finite-size charge corrections, 11 runs: 3 to 4 s each on 4 vCPUs (AMD EPYC), summing to 36 s.", "Its runs, timed or not, include those on the perfect crystal, and any on an element, but not those behind its hull of competing phases."]}}